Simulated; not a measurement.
{"formula": "RbAcTa2O7", "space_group": "P4/mmm", "property": "elastic stiffness", "method": {"name": "r²SCAN, from the stresses under strains of about 1% with the atoms relaxed, at 0 K", "program": "dft", "known_error": "In our tests of r²SCAN on semiconductors and insulators without moments, the bulk modulus was typically 6% from the measured one (167 crystals), and the shear modulus 4%, mostly too high (57)."}, "notes": ["The constants are the independent ones, in Voigt's notation, with x along a and y in the plane of a and b.", "The first three moduli are a polycrystal's, as Hill's means of Reuss's and Voigt's bounds, and they give the sound speeds and the Debye temperature. The hydrostatic bulk modulus is a single crystal's, in the limit of zero pressure. The minimum conductivity is Cahill's estimate of what vibrations alone would carry in the same solid fully disordered, at high temperature, and isn't the crystal's.", "An elastically stable crystal can still have unstable vibrations.", "The values leave out spin–orbit coupling.", "The remaining notes are on the crystal's structure and ground state.", "The gap in r²SCAN is typically 20 to 30% too narrow, by our tests."], "caution": "Some of these results are doubtful; see the notes after them.", "values": {"bulk_modulus_GPa": 87.7, "shear_modulus_GPa": 30.2, "young_modulus_GPa": 81.4, "poisson_ratio": 0.35, "elastically_stable": true, "elastic_constants_GPa": {"C11": 255, "C12": 14.6, "C13": 50.3, "C33": 101, "C44": 5.2, "C66": 69.3}, "density_g_per_cm3": 7.58, "hydrostatic_bulk_modulus_GPa": 82.0, "bulk_modulus_bounds_GPa": [82.0, 93.5], "shear_modulus_bounds_GPa": [11.5, 49.0], "universal_anisotropy_index": 16, "bulk_over_shear_modulus": 2.9, "young_moduli_along_x_y_z_GPa": [230, 230, 82.0], "linear_compressibilities_along_x_y_z_per_TPa": [2.28, 2.28, 7.64], "longitudinal_sound_speed_km_per_s": 4.11, "transverse_sound_speed_km_per_s": 2.0, "mean_sound_speed_km_per_s": 2.24, "debye_temperature_K": 267, "minimum_lattice_thermal_conductivity_W_per_m_K": 0.72}, "structure": {"cell": {"a": 3.898, "c": 11.342}, "sites": [["Rb", "1a", 0, 0, 0], ["Ac", "1b", 0, 0, 0.5], ["Ta", "2h", 0.5, 0.5, 0.2918], ["O", "1d", 0.5, 0.5, 0.5], ["O", "2h", 0.5, 0.5, 0.1351], ["O", "4i", 0, 0.5, 0.3286]], "relaxed_in": "r²SCAN", "starting_structure": "a calculated one from the Alexandria database"}, "ground_state": {"method": "r²SCAN", "program": "dft", "energy_above_hull_meV_per_atom": 6, "magnetic_order": "none"}, "notes_on_the_results": {"notes": ["The crystal is so anisotropic that its polycrystal's shear modulus, and what follows from that, is only a rough guide."]}, "run_times": {"this_property": ["r²SCAN relaxation in a fixed cell for the elastic constants, 4 runs (11 atoms, 128 k-points): from 11 s (5 steps) to 35 s (7 steps) on 16 vCPUs, summing to 89 s.", "r²SCAN relaxation in a fixed cell for the elastic constants (11 atoms, 128 k-points, 2 steps): 11 s on 4 vCPUs (AMD EPYC).", "Together these used 24 vCPU-minutes."]}}